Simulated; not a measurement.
{"formula": "W6PCl17", "space_group": "C2", "property": "Bader charges", "method": {"name": "r²SCAN+U+rVV10 (U = 3 eV on W), with Bader's analysis of the density", "program": "our DFT code", "known_error": "In our tests on over 100 crystals, our DFT code's and VASP's mean charges of an element differed by 0.01 e in the median, and by about 0.3 e at most, in perchlorates, where our DFT code's match a calculation with all the electrons."}, "notes": ["Sites are numbered by element in the order of the structure's list, and are given only where an element's atoms differ by 0.05 e or more.", "A Bader charge is not an oxidation state: in a salt it's usually smaller, and in an alloy it also counts how the atoms share the space.", "Our own script averages the atoms' charges, and gives any maximum of the density on a bond between two like atoms of a non-metal or metalloid to those atoms.", "The values leave out spin–orbit coupling.", "The remaining notes are on the crystal's structure and ground state.", "The crystal's structure is within 0.1 Å of space group Imm2.", "The magnetic orders were compared without spin–orbit coupling, which is strong on W, and can change which is lowest.", "r²SCAN+U+rVV10 can choose the wrong magnetic order, or give one to a crystal that really has none.", "With a U, an order of the d orbitals can distort a crystal far more than it really does."], "caution": "The crystal's structure or ground state is in some doubt; see the notes after the results.", "values": {"mean_charges_e": {"W": 1.73, "P": -1.17, "Cl": -0.54}, "charges_of_unlike_sites_e": {"W1": 1.69, "W2": 1.7, "W3": 1.82, "Cl1": -0.55, "Cl2": -0.58, "Cl3": -0.56, "Cl4": -0.56, "Cl5": -0.54, "Cl6": -0.53, "Cl7": -0.54, "Cl8": -0.54, "Cl9": -0.56, "Cl10": -0.49}, "mean_basin_volumes_Å3": {"W": 13.6, "P": 19.3, "Cl": 27.3}}, "structure": {"cell": {"a": 17.694, "b": 9.91, "c": 7.013, "beta": 113.08}, "sites": [["W", "4c", 0.0003, 0, 0.2308], ["W", "4c", 0.0871, 0.4127, 0.088], ["W", "4c", 0.1509, 0.1382, 0.1486], ["P", "2a", 0, 0.1921, 0], ["Cl", "2a", 0, 0.816, 0], ["Cl", "2b", 0, 0.1617, 0.5], ["Cl", "2b", 0, 0.8321, 0.5], ["Cl", "4c", 0.0005, 0.5162, 0.7531], ["Cl", "4c", 0.1477, 0.9683, 0.3961], ["Cl", "4c", 0.1479, 0.9699, 0.8978], ["Cl", "4c", 0.1682, 0.3054, 0.42], ["Cl", "4c", 0.1684, 0.3078, 0.9147], ["Cl", "4c", 0.1726, 0.6023, 0.1712], ["Cl", "4c", 0.2075, 0.6198, 0.7059]], "relaxed_in": "r²SCAN+U+rVV10 (U = 3 eV on W)", "starting_structure": "a calculated one from the Materials Project"}, "ground_state": {"method": "r²SCAN+U+rVV10", "program": "our DFT code", "energy_above_hull_meV_per_atom": 137, "magnetic_order": "antiferromagnetic"}, "notes_on_the_results": {"notes": ["The remaining notes are on the crystal's structure and ground state.", "The crystal's relaxation began in space group Imm2 with 24 atoms in the primitive cell, and didn't keep that symmetry.", "The lowest calculated mixture of competing phases rests on the fitted energy of W, with which that metal's compounds are usually off by 0.1 eV for each of its atoms, and seldom by over 0.3. Alloys and other metal-rich compounds of W are left out in r²SCAN+U+rVV10, and one of them might lower the mixture.", "The gap in r²SCAN+U+rVV10 may be too narrow, but a U on Mo or W can also open a gap in a crystal that is really a metal.", "A U works against bonds between atoms of Mo or W, and favours moments in their place: in our tests with r²SCAN, it removed the pairs of MoO₂'s measured structure, and took the real La₂Mo₂O₇ from 9 to 67 meV per atom above the hull. Here such atoms have moments and lie near enough to bond, so those moments, the structure and any gap may be false, and the crystal may seem more stable than it is."]}, "run_times": {"this_property": ["Our DFT code, r²SCAN+U+rVV10 single point with Bader charges (48 atoms, 48 k-points, spin-polarised): 6.2 min on 16 vCPUs (AMD EPYC)."]}}